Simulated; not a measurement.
{"subject": "Diffusion of one Ru adatom on one layer of pseudomorphic Ru on Ta(110)", "series": ["Adatoms on one layer of pseudomorphic Ru on Ta(110), in which the adatom changes", "Ru adatoms on Ta(110), with a pseudomorphic cap beneath them, in which the cap changes"], "method": {"PBEsol": "Plane-wave PAW in the DFT code, with a cutoff of 420 eV (the middle of a smooth one), 3 × 3 k-points centred on Γ, Gaussian smearing of 0.15 eV extrapolated to zero, and a dipole correction. Sites and saddles were run without spin, unless a test of each found a lower magnetic state. Each site and saddle is converged to 0.03 eV/Å on DFT's own forces, and each saddle's DFT curvature along its path is negative or nearly zero, unless a doubt says otherwise. Forces had an SCF tolerance of 1e-6 eV an atom, which is looser than the default. Each energy had the default, and the program's search for lower electronic states. In a magnetic slab that search keeps the order of the slab's moments.", "r²SCAN+rVV10": "Converged in the same way at its own lattice constant (+0.4%), with a cutoff of 450 eV. Its points began at PBEsol's, and it had no search of its own for other sites or paths.", "RPBE": "Converged in the same way at its own lattice constant (+1.8%), with a cutoff of 420 eV. PBEsol's points didn't give its barriers, so it had a search of its own, from those paths.", "search": "The learned potential PET-MAD-S v1.6.0, corrected to this case's 108 PBEsol points, proposed the structures. From 11 unlike places it found 4 sites and traced 8 paths between sites, and 4 exchanges with one surface atom, of which DFT followed the lowest if it came within about 0.6 eV of the hops. Every energy here is DFT's, but which sites a saddle joins, and the stability of each point in other directions, rest on that corrected potential.", "left_out": "The energies have no zero-point or thermal part, and no spin–orbit coupling. The cell is neutral, and the surface has no defects but those named."}, "known_errors": ["No measurement on a strained, capped, alloyed or partly covered metal was compared. Against 87 measured barriers on flat faces, mostly of metals, r²SCAN+rVV10's median error is 26% (0.08 eV), more often too high than too low, which misses our mark of 20%. Between cases that share an adatom or a substrate and differ by over 0.1 eV, it has the right order in 169 of 186 pairs, with a mean error of 47% of the mean difference. The measurements have errors too, and those of different laboratories sometimes differ severalfold. On the 67 that all three have, the median errors are 25% in r²SCAN+rVV10, 26% in PBEsol and 19% in RPBE.", "Against 26 measured adsorption energies of metal atoms, nearly all on metals, r²SCAN+rVV10's median error is 26% (0.53 eV; always guessing the measured median gives 15%), and it binds too strongly in 21. That misses our mark of 10%.", "A harder search from other starts, begun on another potential, was made for 24 random cases of this sort. It changed none of 31 barriers by over 0.03 eV, and 2 more had a value in only one of the searches. Rearranged structures are only met by chance, and it met one over 0.1 eV below the usual search's lowest in 1 of those cases. In one its lowest site was 1.6 eV (20%) higher.", "In 15 random cases on flat metals, two more layers with a finer k-mesh and more vacuum changed barriers by a mean of 0.01 eV (2% of their mean size) and at most 0.03 eV, and adsorption energies by a mean of 0.04 eV (1% or less of their mean size) and at most 0.14 eV. In 1 case the larger cell gave no barrier. In one more the two cells' lowest sites were unlike structures, 2.8 eV apart.", "In 11 random cases on flat metals, a wider cell changed barriers by a mean of 0.01 eV (3% of their mean size) and at most 0.07 eV, and adsorption energies by a mean of 0.04 eV (1% of their mean size) and at most 0.11 eV. In one more the two cells' lowest sites were unlike structures, 1.1 eV apart."], "meanings": "An adsorption energy is from the clean slab and the free atom, and is negative where the atom binds. A barrier for hopping is the highest saddle on the lowest route that was found from the adatom's lowest site to a copy of it, less that site's energy. A structure counts as rearranged, and not as a site, if an atom of the slab has left its place, or if the adatom lies over 2 Å below where it would touch the slab from above (by covalent radii).", "doubts": ["Some of these results are doubtful; see the notes after them."], "energies_eV": {"barrier for hopping, in the easiest direction": {"PBEsol": 0.486, "r²SCAN+rVV10": 0.504, "RPBE": 0.443}, "adsorption energy": {"PBEsol": -7.194, "r²SCAN+rVV10": -6.027, "RPBE": -5.441}}, "not_found": ["The barrier for exchange with a surface atom isn't given in PBEsol, as its path's top is the hop's saddle, on a detour.", "The barrier for exchange with a surface atom isn't given in r²SCAN+rVV10, as its path's top is the hop's saddle, on a detour.", "The barrier for exchange with a surface atom isn't given in RPBE, as its path's top is the hop's saddle, on a detour."], "agreement_between_methods": ["The barrier for hopping spans 0.061 eV among these 3 methods, or 13% of their mean size.", "The adsorption energy spans 1.753 eV among these 3 methods, or 28% of their mean size.", "They agree on the sign of each energy that more than one of them gives."], "rates_per_second": {"about": "At 25, 100, 250 and 400 °C, for crossing one copy of that saddle from the site that its barrier counts from, by transition-state theory with no tunnelling or recrossing. The prefactors haven't been checked against measurements, and an error of 0.1 eV in a barrier changes a rate 49-fold at 25 °C and 5.6-fold at 400 °C.", "hopping, in the easiest direction": {"prefactor": "6.2e12, 7.8e12, 1.1e13, 1.4e13 (assumed to be kT/h, so these rates may be tenfold off or more)", "PBEsol": "3.8e4, 2.1e6, 2.3e8, 3.2e9", "r²SCAN+rVV10": "1.9e4, 1.2e6, 1.5e8, 2.4e9", "RPBE": "2.0e5, 8.1e6, 5.9e8, 6.8e9", "fastest_over_slowest": "11, 6.7, 3.9, 2.9"}}, "routes_in_PBEsol": {"barrier for hopping, in the easiest direction": "Routes of this height span the whole plane. On the corrected potential one of them has 6 moves, of 1.6, 1.3, 1.3, 1.6, 1.3 and 1.3 Å, and advances by (1.9, -5.3) Å."}, "sites_and_saddles_in_PBEsol": {"lowest site": {"nearest_neighbours_A": "1 Ru at 2.38, 2 Ru at 2.42, 1 Ta at 2.55, 1 Ta at 2.89, 1 Ta at 2.93", "height_over_the_clean_slab's_outermost_atom_A": 0.38, "most_displaced_atom_of_the_slab": "Ru, by 1.31 Å, with its neighbours 1 Ru at 2.38, 2 Ru at 2.42, 1 Ta at 2.54, 1 Ta at 2.88, 1 Ta at 2.93 Å", "adatom's_Bader_charge_e": -0.37, "adatom's_Hirshfeld_moment_muB": 0.0, "change_in_the_work_function_eV": 0.16, "atoms_around_the_adatom_A": "Ru 0.00 0.00 0.00; Ru 1.94 -1.37 -0.01; Ru 0.29 2.38 -0.32; Ru -2.21 -0.94 -0.33; Ta -0.91 0.70 -2.28; Ta 0.03 -2.01 -2.07; Ta 1.95 0.70 -2.07; Ru -2.65 2.05 -0.38; Ru -1.01 -3.48 -0.31; Ru 3.06 2.27 -0.32; Ru 4.09 -0.30 -0.31; Ru 1.79 -3.77 -0.33; Ta 2.90 -1.99 -2.28"}, "saddle of the hop": {"energy_over_the_lowest_site_eV": 0.486, "nearest_neighbours_A": "1 Ru at 2.34, 1 Ru at 2.38, 1 Ta at 2.50, 1 Ta at 2.60, 1 Ru at 2.62", "height_over_the_clean_slab's_outermost_atom_A": 0.19, "most_displaced_atom_of_the_slab": "Ru, by 1.16 Å, with its neighbours 1 Ru at 2.34, 2 Ru at 2.41, 1 Ta at 2.63, 1 Ta at 2.94, 1 Ta at 2.96 Å", "adatom's_Bader_charge_e": -0.46, "adatom's_Hirshfeld_moment_muB": 0.0, "change_in_the_work_function_eV": 0.16, "adatom's_rough_share_of_the_motion_along_the_path": 0.44, "atoms_around_the_adatom_A": "Ru 0.00 0.00 0.00; Ru -2.13 0.93 0.23; Ru 2.36 -0.28 0.14; Ta 0.65 -1.17 -2.11; Ta -0.33 1.58 -2.04; Ru -0.51 -2.56 -0.15; Ru 0.74 2.91 -0.15; Ta -2.22 -1.09 -1.91; Ta 2.54 1.54 -1.95; Ru 2.40 -2.73 -0.20; Ru -2.13 3.31 -0.18; Ta -3.18 1.59 -2.09"}, "saddle of a hop on the way to the exchange, whose barrier isn't given": {"energy_over_the_lowest_site_eV": 0.486, "nearest_neighbours_A": "1 Ru at 2.34, 1 Ru at 2.38, 1 Ta at 2.50, 1 Ta at 2.60, 1 Ru at 2.62", "height_over_the_clean_slab's_outermost_atom_A": 0.19, "most_displaced_atom_of_the_slab": "Ru, by 1.27 Å, with its neighbours 1 Ru at 2.34, 2 Ru at 2.41, 1 Ta at 2.62, 1 Ta at 2.95, 1 Ta at 2.96 Å", "adatom's_Bader_charge_e": -0.46, "adatom's_Hirshfeld_moment_muB": 0.0, "change_in_the_work_function_eV": 0.16, "adatom's_rough_share_of_the_motion_along_the_path": 0.44, "atoms_around_the_adatom_A": "Ru 0.00 0.00 0.00; Ru 1.59 -1.70 0.22; Ru -1.05 2.14 0.14; Ta -1.32 0.22 -2.11; Ta 1.60 0.22 -2.04; Ru -2.24 -1.33 -0.15; Ru 2.50 1.67 -0.16; Ta -0.29 -2.45 -1.91; Ta 0.60 2.91 -1.96; Ru -3.38 1.35 -0.20; Ru 3.83 -0.90 -0.18; Ta 2.56 -2.47 -2.09"}, "other site 1": {"energy_over_the_lowest_site_eV": 0.0, "nearest_neighbours_A": "1 Ru at 2.38, 2 Ru at 2.42, 1 Ta at 2.54, 1 Ta at 2.89, 1 Ta at 2.93", "height_over_the_clean_slab's_outermost_atom_A": 0.38, "most_displaced_atom_of_the_slab": "Ru, by 1.21 Å, with its neighbours 1 Ru at 2.38, 2 Ru at 2.42, 1 Ta at 2.55, 1 Ta at 2.89, 1 Ta at 2.93 Å", "adatom's_Bader_charge_e": -0.38, "adatom's_Hirshfeld_moment_muB": 0.0, "change_in_the_work_function_eV": 0.16, "atoms_around_the_adatom_A": "Ru 0.00 0.00 0.00; Ru -1.94 1.37 0.00; Ru -0.29 -2.38 -0.31; Ru 2.20 0.94 -0.32; Ta 0.91 -0.70 -2.27; Ta -0.03 2.01 -2.07; Ta -1.95 -0.70 -2.07; Ru 2.65 -2.04 -0.38; Ru 1.01 3.49 -0.31; Ru -3.06 -2.27 -0.32; Ru -4.09 0.31 -0.31; Ru -1.79 3.77 -0.33; Ta -2.90 2.00 -2.27"}, "other site 2": {"energy_over_the_lowest_site_eV": 0.056, "place": "a long bridge (the lattice's own site)", "nearest_neighbours_A": "2 Ru at 2.38, 2 Ru at 2.50, 1 Ta at 2.64", "height_over_the_clean_slab's_outermost_atom_A": 1.0, "most_displaced_atom_of_the_slab": "Ru, by 0.47 Å", "adatom's_Bader_charge_e": -0.3, "adatom's_Hirshfeld_moment_muB": 0.0, "change_in_the_work_function_eV": 0.09, "atoms_around_the_adatom_A": "Ru 0.00 0.00 0.00; Ru -1.22 -1.85 -0.86; Ru 1.22 1.86 -0.86; Ru 1.91 -1.31 -0.93; Ru -1.91 1.32 -0.93; Ta 0.00 0.00 -2.64; Ta 0.89 -2.69 -2.87; Ta -0.90 2.69 -2.87; Ta 2.82 0.04 -2.92; Ta -2.82 -0.04 -2.92; Ru 3.81 1.31 -1.01; Ru -3.82 -1.31 -1.01"}, "other site 3": {"energy_over_the_lowest_site_eV": 0.06, "nearest_neighbours_A": "2 Ru at 2.38, 2 Ru at 2.50, 1 Ta at 2.64", "height_over_the_clean_slab's_outermost_atom_A": 1.0, "most_displaced_atom_of_the_slab": "Ru, by 0.76 Å", "adatom's_Bader_charge_e": -0.3, "adatom's_Hirshfeld_moment_muB": 0.0, "change_in_the_work_function_eV": 0.09, "atoms_around_the_adatom_A": "Ru 0.00 0.00 0.00; Ru 1.36 1.76 -0.85; Ru -1.37 -1.75 -0.85; Ru 1.87 -1.36 -0.93; Ru -1.87 1.37 -0.93; Ta 0.00 0.00 -2.64; Ta 2.84 0.06 -2.86; Ta -2.84 -0.06 -2.86; Ta 0.90 -2.67 -2.92; Ta -0.91 2.67 -2.92; Ru 0.04 -4.01 -1.01; Ru -0.04 4.02 -1.01"}}, "in_the_other_searches": {"RPBE": {"lowest site": {"nearest_neighbours_A": "1 Ru at 2.42, 2 Ru at 2.46, 1 Ta at 2.58, 1 Ta at 2.94, 1 Ta at 2.98", "size_of_the_adatom's_moment_muB": 0.0}, "saddle of the easiest hop": {"nearest_neighbours_A": "1 Ru at 2.37, 1 Ru at 2.43, 1 Ta at 2.53, 1 Ru at 2.64, 1 Ta at 2.65", "size_of_the_adatom's_moment_muB": 0.0}}}, "clean_surface": {"work_function_eV": {"PBEsol": 4.49, "r²SCAN+rVV10": 4.37, "RPBE": 4.17}, "top_layer's_d_band_centre_from_the_Fermi_level_eV": {"PBEsol": {"Ru": -1.21}}, "largest_Hirshfeld_moment_of_an_atom_muB": {"PBEsol": 0.0, "r²SCAN+rVV10": 0.78, "RPBE": 0.0}}, "free_atom": {"moment_muB": {"PBEsol": 4.0, "r²SCAN+rVV10": 4.0, "RPBE": 4.0}}, "notes_on_the_results": {"doubts": ["At the lowest site one of the slab's atoms has moved by 1.3 Å, so the adatom is partly embedded or the surface has buckled under it.", "The clean slab is magnetic in r²SCAN+rVV10 (up to 0.78 μB on an atom), but not in PBEsol and RPBE. That magnetism may be an error of the functional, which its values then carry.", "The clean slab takes another structure in PBEsol and RPBE than in r²SCAN+rVV10, so their values are for unlike surfaces."]}, "run_times": ["r²SCAN+rVV10 relaxation of a bulk metal in the DFT code (1 atoms): 12 s on 8 vCPUs (AMD EPYC).", "r²SCAN+rVV10 relaxation of a clean slab (64 atoms): 2,377 s on 16 vCPUs (AMD EPYC).", "PBEsol relaxation of a bulk metal in the DFT code (1 atoms): 8 s on 8 vCPUs (AMD EPYC).", "PBEsol relaxation of a clean slab, 2 runs (64 atoms): 88 to 425 s each on 16 vCPUs (AMD EPYC).", "search for sites and paths on the learned potential PET-MAD-S v1.6.0 (65 atoms): 562 s on 8 vCPUs (AMD EPYC).", "PBEsol single points that steer the search in the DFT code, 7 runs (65 atoms): 99 to 421 s each on 16 vCPUs (AMD EPYC, Intel Xeon).", "search for sites and paths on the learned potential PET-MAD-S v1.6.0, corrected to the DFT points so far, 21 runs (65 atoms): 302 to 1,868 s each on 8 vCPUs (AMD EPYC, Intel Xeon).", "PBEsol points that settle a minimum, and its search for lower states, in the DFT code, 6 runs (65 atoms): 428 to 694 s each on 16 vCPUs (AMD EPYC, Intel Xeon).", "PBEsol points that settle a saddle, and its search for lower states, in the DFT code, 6 runs (65 atoms): 541 to 1,248 s each on 16 vCPUs (AMD EPYC).", "PBEsol single point of a clean slab, with the search for lower states, in the DFT code (64 atoms): 488 s on 16 vCPUs (AMD EPYC).", "PBEsol states of a free atom in the DFT code (1 atoms): 14 s on 8 vCPUs (AMD EPYC).", "r²SCAN+rVV10 single point of a clean slab, with the search for lower states, in the DFT code (64 atoms): 788 s on 16 vCPUs (Intel Xeon).", "r²SCAN+rVV10 states of a free atom in the DFT code (1 atoms): 40 s on 8 vCPUs (AMD EPYC).", "r²SCAN+rVV10 points that settle a saddle, and its search for lower states, in the DFT code, 4 runs (65 atoms): 5,104 to 7,213 s each on 16 vCPUs (AMD EPYC, Intel Xeon).", "r²SCAN+rVV10 points that settle a minimum, and its search for lower states, in the DFT code, 3 runs (65 atoms): 2,851 to 4,043 s each on 16 vCPUs (AMD EPYC, Intel Xeon).", "RPBE relaxation of a bulk metal in the DFT code (1 atoms): 9 s on 8 vCPUs (AMD EPYC).", "RPBE relaxation of a clean slab, 2 runs (64 atoms): 101 to 519 s each on 16 vCPUs (AMD EPYC).", "RPBE single point of a clean slab, with the search for lower states, in the DFT code (64 atoms): 1,254 s on 16 vCPUs (Intel Xeon).", "RPBE states of a free atom in the DFT code (1 atoms): 16 s on 8 vCPUs (AMD EPYC).", "RPBE points that settle a saddle, and its search for lower states, in the DFT code, 4 runs (65 atoms): 628 to 1,398 s each on 16 vCPUs (AMD EPYC, Intel Xeon).", "RPBE points that settle a minimum, and its search for lower states, in the DFT code, 3 runs (65 atoms): 544 to 692 s each on 16 vCPUs (AMD EPYC).", "PBEsol single points that steer the search in the DFT code, 2 runs (65 atoms): 13 to 15 s each on one H100.", "PBEsol points that settle a saddle, and its search for lower states, in the DFT code, 4 runs (65 atoms): 50 to 64 s each on one H100.", "r²SCAN+rVV10 points that settle a saddle, and its search for lower states, in the DFT code, 2 runs (65 atoms): 133 to 144 s each on one H100.", "RPBE points that settle a saddle, and its search for lower states, in the DFT code, 8 runs (65 atoms): 42 to 84 s each on one H100.", "RPBE single points that steer the search in the DFT code, 6 runs (65 atoms): 13 to 22 s each on one H100.", "RPBE points that settle a minimum, and its search for lower states, in the DFT code, 7 runs (65 atoms): 48 to 74 s each on one H100.", "search for sites and paths on the learned potential PET-MAD-S v1.6.0, corrected to the DFT points so far, 6 runs (65 atoms): 433 to 945 s each on 16 vCPUs (AMD EPYC, Intel Xeon)."]}